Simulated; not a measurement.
{"formula": "Ba3Fe2TiO9", "space_group": "P6_3mc", "property": "lattice thermal conductivity", "of": {"temperature_K": 300}, "method": {"name": "the phonons' Boltzmann equation with three-phonon, four-phonon and isotope scattering but none by spins, and wave-like tunnelling between branches, on forces from r²SCAN+U", "program": "The DFT code, phono3py 4.13 and FourPhonon 1.3, with our own scripts for the force constants", "known_error": "In our test of r²SCAN near 300 K on 44 crystals that are bonded in three dimensions, it lay typically 13% above single crystals' measured values and 50% above polycrystals', and one in ten was off by a factor of 2. None of those was a metal or a magnet, or held hydrogen."}, "notes": ["The crystal is taken as perfectly ordered, and any mixing of its elements on one kind of site, as in a solid solution, would usually lower the conductivity, and greatly if their masses differ widely.", "The conductivity is a mean over directions, for the perfect lattice as it is at 0 K, whether or not that survives to this temperature.", "The force constants were fitted to the forces in 48 randomly displaced supercells, with Born charges found by perturbation theory with PBEsol+U, on the crystal as relaxed in that, with a U of 3.5 eV on Fe.", "The forces are those of the antiferromagnetic state that was calculated, at 0 K. Heat that the spins carry is left out, and so is their scattering of phonons. That scattering would lower the lattice's part, above all where the spins are disordered. In our test at 300 K, MnF₂, MnO and MnTe, and NiO and Fe₂O₃ with a U, came out at 0.7 to 1.4 times their measured conductivities, but Cr₂O₃ at 3.4 times.", "The strongest bonds set the cubic forces' share, which says little of a loosely held atom.", "The carriers' medians are weighted by the heat that each mode carries, and that of the free path needn't be the product of the other two. These medians follow whichever modes still carry the heat, so more scattering can raise them.", "Branches are counted from the lowest at each wavevector.", "The phonons' mesh has 147 wavevectors, and a listed mode's share of the heat is that of all its equivalent wavevectors together. The modes nearest Γ also stand for the longer waves that the mesh misses, so their shares, and those of the lowest frequencies, depend on the mesh.", "Tunnelling between branches is in the conductivity, and is left out of the shares of the heat and of the medians.", "An element's sites are numbered in the order in which the structure lists them.", "The heat capacity and the diffusivity too are the vibrations' alone.", "Wavevectors q are in the reciprocal axes of the conventional cell.", "The remaining notes are on the crystal's structure and ground state.", "In our tests on oxides, the gap in r²SCAN with a U missed measured ones by 0.5 eV on average, and was about as often too wide as too narrow.", "r²SCAN+U can choose the wrong magnetic order, or give one to a crystal that really has none."], "structure": {"cell": {"a": 5.699, "c": 13.914}, "sites": [["Ba", "2a", 0, 0, 0], ["Ba", "2b", "1/3", "2/3", 0.1519], ["Ba", "2b", "1/3", "2/3", 0.8338], ["Fe", "2a", 0, 0, 0.247], ["Fe", "2b", "1/3", "2/3", 0.5906], ["Ti", "2b", "1/3", "2/3", 0.3972], ["O", "6c", 0.1672, 0.8328, 0.3314], ["O", "6c", 0.1723, 0.8277, 0.6662], ["O", "6c", 0.48, 0.52, 0.5038]], "relaxed_in": "r²SCAN+U (U = 2.5 eV on Fe and 1.4 eV on Ti)", "starting_structure": "a calculated one from the Materials Project"}, "values": {"conductivity_W_per_m_K": 3.3, "conductivity_by_axis_W_per_m_K": {"a": 3.1, "b": 3.1, "c": 3.7}, "isotopically_pure_conductivity_W_per_m_K": 3.3, "conductivity_in_100_nm_grains_W_per_m_K": 2.5, "conductivity_by_axis_within_one_100_nm_grain_W_per_m_K": {"a": 2.5, "b": 2.5, "c": 2.7}, "frequency_below_which_heat_is_carried_in_100_nm_grains_cm-1": {"50%": 67, "90%": 258}, "percent_of_heat_by_the_lowest_three_branches_in_100_nm_grains": 50, "lattice_thermal_diffusivity_mm2_per_s": 1.3, "isochoric_heat_capacity_MJ_per_m3_K": 2.6, "heat_carriers": {"median_free_path_nm": 28, "median_speed_km_per_s": 3.0, "median_lifetime_ps": 6.6, "percent_of_heat_capacity_that_carries_half_the_heat": 0.55}, "frequency_below_which_heat_is_carried_cm-1": {"50%": 59, "90%": 229}, "percent_of_heat_by_frequency_cm-1": {"0 to 50": 28, "50 to 100": 52, "100 to 150": 4, "150 to 200": 5, "200 to 250": 4, "250 to 300": 2, "300 to 350": 2, "over 350": 4}, "percent_of_heat_by_branch": {"1": 16, "2": 23, "3": 15, "4": 5, "5": 17, "6": 1, "7 to 90": 24}, "modes_that_carry_the_most_heat": [{"branch": 2, "at": "q = (1/7, 0, 1/3)", "equivalent_wavevectors": 12, "frequency_cm-1": 46, "speed_km_per_s": 3.4, "lifetime_ps": 18, "percent_of_heat": 10.5}, {"branch": 3, "at": "q = (1/7, 0, 0)", "equivalent_wavevectors": 6, "frequency_cm-1": 59, "speed_km_per_s": 5.7, "lifetime_ps": 10, "percent_of_heat": 9.8}, {"branch": 5, "at": "q = (0, 0, 1/3)", "equivalent_wavevectors": 2, "frequency_cm-1": 52, "speed_km_per_s": 6.0, "lifetime_ps": 27, "percent_of_heat": 9.0}, {"branch": 5, "at": "q = (1/7, 0, 1/3)", "equivalent_wavevectors": 12, "frequency_cm-1": 71, "speed_km_per_s": 4.8, "lifetime_ps": 6.5, "percent_of_heat": 7.6}, {"branch": 1, "at": "q = (1/7, 0, 1/3)", "equivalent_wavevectors": 12, "frequency_cm-1": 41, "speed_km_per_s": 3.1, "lifetime_ps": 9.6, "percent_of_heat": 4.8}, {"branch": 2, "at": "q = (1/7, 0, 0)", "equivalent_wavevectors": 6, "frequency_cm-1": 34, "speed_km_per_s": 3.4, "lifetime_ps": 12, "percent_of_heat": 4.1}, {"branch": 1, "at": "q = (1/7, 0, 0)", "equivalent_wavevectors": 6, "frequency_cm-1": 29, "speed_km_per_s": 2.9, "lifetime_ps": 16, "percent_of_heat": 3.9}, {"branch": 4, "at": "q = (1/7, 0, 1/3)", "equivalent_wavevectors": 12, "frequency_cm-1": 64, "speed_km_per_s": 2.9, "lifetime_ps": 7.8, "percent_of_heat": 2.3}], "heat_capacity_weighted_anharmonic_linewidth_percent_of_frequency": 2.8, "cubic_forces_at_classical_thermal_displacements_percent_of_harmonic": 16, "four_phonon_percent_of_heat_carrying_phonons_scattering": 5, "tunnelling_percent_of_conductivity": 18}, "ground_state": {"method": "r²SCAN+U", "program": "dft", "energy_above_hull_meV_per_atom": 10, "magnetic_order": "antiferromagnetic"}, "notes_on_the_results": {"notes": ["The conductivity would be 5% higher without four-phonon scattering, and unchanged in the relaxation-time approximation.", "Our own correction for the longest sound waves, which phono3py's mesh samples poorly, gives 17% of the conductivity.", "The grains' walls are taken to scatter every phonon. The conductivity in grains includes 0.58 W/(m K) of tunnelling, which was calculated again with the walls' scattering added to the modes' widths. The values by axis within one grain include tunnelling.", "Tunnelling isn't calculated again for the mean values without four-phonon scattering and with one isotope of each element, but is held at 0.58 W/(m K).", "By the fitted force constants, the lowest optical mode at Γ is 66 cm⁻¹, moving the atoms mostly perpendicular to c, with 61% of its kinetic energy on Ba (38% on Ba3 and 23% on Ba2), 20% on Fe (15% on Fe1) and 12% on O; and the lowest mode of the waves that double the cell, at A, is 37 cm⁻¹, moving the atoms mostly perpendicular to c, with 60% of its kinetic energy on Ba (22% on Ba3 and 20% on Ba2), 18% on O and 16% on Fe. Under 40 cm⁻¹ the fit can be off by tens of cm⁻¹, and can hide a weak instability. A mode can be low because its atoms are heavy, so these shares needn't show which atom is held most loosely.", "A separate calculation of its harmonic spectrum, by frozen waves, found no imaginary mode at its own wavevectors."]}, "run_times": {"this_property": ["Drawing of randomly displaced supercells: 2 s on 4 vCPUs (AMD EPYC).", "r²SCAN+U single point, 52 runs (spin-polarised): from 38 s (120 atoms, 3 k-points) to 2.6 min (150 atoms, 6 k-points) on 16 vCPUs (AMD EPYC), summing to 74 min.", "PBEsol+U single point (30 atoms, 32 k-points, spin-polarised): 31 s on 4 vCPUs (AMD EPYC).", "PBEsol+U single point (30 atoms, 147 k-points, spin-polarised): 28 s on 16 vCPUs (AMD EPYC).", "PBEsol+U relaxation (30 atoms, 75 k-points, spin-polarised, 7 steps): 44 s on 16 vCPUs (AMD EPYC).", "PBEsol+U single point with band energies, 2 runs (30 atoms, 147 k-points, spin-polarised): 31 s (bands at 18 k-points) and 47 s (bands at 59 k-points) on 16 vCPUs (AMD EPYC).", "PBEsol+U DFPT permittivity and Born charges with their ground state (30 atoms, 108 k-points, further k-points of its own for the field's response, spin-polarised): 2.9 min on 16 vCPUs (AMD EPYC).", "phono3py and FourPhonon, phonon Boltzmann transport with three-phonon scattering and randomly sampled four-phonon processes, after a fit of force constants to given forces (30 atoms, 147 three-phonon q-points): 2.8 min on 16 vCPUs (Intel Xeon).", "Together these used 22 vCPU-hours."]}}